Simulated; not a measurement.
{"material": "amorphous Zr₁O₁.₄₅N₀.₃₆ on monolayer MoTe₂", "family": "amorphous insulators on monolayer channels", "design": {"channel": "MoTe2", "host": "Zr", "guest": null, "share": 0.5, "nitrogen": 0.2}, "what": "one periodic stack of amorphous Zr₁O₁.₄₅N₀.₃₆ and monolayer MoTe₂, with two interfaces", "formula": "Mo12Zr49H8N18O75Te24", "method": "A stack is periodic, with one perfect trigonal prismatic sheet of 12 formula units between the two faces of a film of the insulator. The film was melted and quenched alone by the learned potential PET-MAD, with every mass set to 25 u, and four hydrogens on each face, which extra anions balance (two H₂O in an oxide). Restraints kept it within 21 Å, the anions apart, and each hydrogen on an anion near its face. That potential, with D3's dispersion, laid the sheet on the film and set the stack's height. Then r²SCAN+rVV10 relaxed its atoms for up to about eight steps at Γ, and r²SCAN at one other k-point lined up the sheet and the film's middle by the potentials at their atoms. The insulator's edges are medians over 6 cells of the glass alone, which PET-MAD quenched and r²SCAN relaxed. They are from PBE0 with 1/ε∞ of exact exchange, in one snapshot of PET-MAD's zero-point and 300 K vibrations. The sheet is cut from the 2H crystal, as r²SCAN+rVV10 relaxes that. Its edges are the free sheet's in HSE06, each moved as spin–orbit coupling moves r²SCAN's. The code is our DFT code, but for the crystal, the spin–orbit shifts and the glass's ε∞, which are VASP's.", "check_against_measurements": {"summary": "This method failed its check, against 20 barriers for holes by photoemission on MoS₂ and WS₂ of one or more layers. A change of insulator was 1.31 eV off (root mean square), where 0.5 was allowed and predicting no change gives 1.28. The values were 1.0 eV off, and the worst, one each of TiO₂ and ZnO, 2.5 eV. Three changes of channel on silica were 0.95 eV off, against 0.57. Six conduction edges by internal photoemission were from 0.4 eV too low to 1.4 eV too high. These figures are from before hydrogen was tethered to the anions in the melt. The channel's gap, which the barrier for electrons subtracts, is unchecked, as are the density, the permittivity and the bonds.", "properties": {}}, "caveats": ["The barriers rest on the dipoles of the film's faces, which the potential and the assumed amount of hydrogen set, and the standard errors leave that out. The potential feels no long-range field, and nothing keeps a film unpolarised. So a stack's barriers are for the film's middle, between faces whose own can differ by 2 eV. An insulator that is grown on a sheet may meet it quite differently, and its screening of the sheet's gap isn't included.", "A stack has a gap if r²SCAN gives it over 0.3 eV at its one k-point. The others are averaged in, and the mean is unsound if they are the majority.", "By our own rule, a cell is partly crystallised if its cations' strongest Bragg peak is over half a perfect crystal's. Glassy ones have 0.15 to 0.4 of it, and some lie between.", "The hybrid's gaps of these glasses can miss those of real films by about 2 eV either way. Silica's is 9.9 eV against a measured 8.9 (Afanas'ev and Stesmans, 2000).", "The quick quench leaves defects in some films, such as molecules of water, or silicon with under four anions."], "this_stack": {"electron_barrier_ev": 1.515, "hole_barrier_ev": 1.251, "r2scan_gap_at_one_k_point_ev": 1.527}, "mean_of_all_stacks": {"electron_barrier_ev": 1.17, "hole_barrier_ev": 1.595, "percent_with_a_gap": 100.0}, "partly_crystallised": false, "strongest_bragg_peak_of_the_cations": 0.263, "closest_pair_across_without_hydrogen": {"atoms": "Te–O", "angstrom": 3.22}, "hydrogens_on_no_anion": 0, "oxygens_with_two_or_more_hydrogens": 0, "quench_ps": 14.4, "structure_from_learned_potential": {"lattice_angstrom": [[12.271, 0.0, 0.0], [-6.135, 10.627, 0.0], [0.0, 0.0, 25.126]], "sites_fractional": [["Mo", 0.1417, 0.6634, 0.085], ["Te", 0.8092, 0.3273, 0.0129], ["Te", 0.8088, 0.3283, 0.1561], ["Mo", 0.3097, 0.9946, 0.0847], ["Te", 0.9757, 0.6614, 0.0128], ["Te", 0.9725, 0.6611, 0.1557], ["Mo", 0.1433, 0.1622, 0.0843], ["Te", 0.8072, 0.8272, 0.013], ["Te", 0.8092, 0.8281, 0.1567], ["Mo", 0.3083, 0.4939, 0.0862], ["Te", 0.9757, 0.1612, 0.0133], ["Te", 0.9764, 0.1618, 0.1558], ["Mo", 0.4744, 0.8275, 0.0865], ["Te", 0.1431, 0.4957, 0.0139], ["Te", 0.1408, 0.4971, 0.1555], ["Mo", 0.4765, 0.328, 0.0843], ["Te", 0.1426, 0.9944, 0.0131], ["Te", 0.1413, 0.9942, 0.1553], ["Mo", 0.6426, 0.6612, 0.0855], ["Te", 0.3096, 0.3293, 0.0135], ["Te", 0.3108, 0.3272, 0.1563], ["Mo", 0.8097, 0.9943, 0.0852], ["Te", 0.4734, 0.66, 0.0157], ["Te", 0.4758, 0.6608, 0.1574], ["Mo", 0.6429, 0.1621, 0.0848], ["Te", 0.3099, 0.8276, 0.0138], ["Te", 0.3077, 0.8283, 0.1576], ["Mo", 0.8084, 0.4941, 0.084], ["Te", 0.4764, 0.1611, 0.0129], ["Te", 0.4761, 0.1615, 0.1562], ["Mo", 0.9738, 0.8275, 0.0842], ["Te", 0.642, 0.4953, 0.0129], ["Te", 0.6423, 0.4935, 0.1563], ["Mo", 0.9752, 0.3283, 0.0845], ["Te", 0.6413, 0.9928, 0.0148], ["Te", 0.6434, 0.9956, 0.1566], ["Zr", 0.2401, 0.9189, 0.6878], ["O", 0.799, 0.6829, 0.4138], ["O", 0.1099, 0.0887, 0.7803], ["Zr", 0.1853, 0.3352, 0.5259], ["O", 0.1665, 0.3713, 0.2616], ["O", 0.9406, 0.1774, 0.8187], ["Zr", 0.6394, 0.8207, 0.607], ["O", 0.8992, 0.9699, 0.7303], ["O", 0.6527, 0.2823, 0.7284], ["O", 0.3876, 0.2708, 0.3006], ["Zr", 0.0988, 0.4765, 0.2966], ["Zr", 0.4438, 0.673, 0.5154], ["Zr", 0.5992, 0.9957, 0.7148], ["Zr", 0.3443, 0.8643, 0.5719], ["O", 0.6666, 0.5907, 0.7336], ["Zr", 0.2649, 0.1207, 0.5979], ["O", 0.7717, 0.6455, 0.2793], ["N", 0.2588, 0.0981, 0.6811], ["N", 0.843, 0.5127, 0.7275], ["O", 0.9355, 0.6768, 0.5808], ["O", 0.2044, 0.919, 0.7706], ["Zr", 0.2202, 0.8184, 0.4639], ["N", 0.0736, 0.9883, 0.5864], ["Zr", 0.8512, 0.349, 0.6968], ["O", 0.5688, 0.0695, 0.788], ["Zr", 0.7955, 0.5944, 0.7893], ["N", 0.7417, 0.4564, 0.3491], ["N", 0.2344, 0.9668, 0.296], ["Zr", 0.4605, 0.0225, 0.368], ["Zr", 0.7851, 0.4735, 0.566], ["O", 0.1053, 0.0466, 0.4016], ["Zr", 0.7598, 0.1207, 0.8191], ["O", 0.9295, 0.4431, 0.5368], ["O", 0.034, 0.1521, 0.664], ["Zr", 0.2387, 0.105, 0.3426], ["Zr", 0.0046, 0.1739, 0.7467], ["O", 0.2292, 0.5383, 0.6335], ["O", 0.3946, 0.8107, 0.4894], ["O", 0.3951, 0.1555, 0.3838], ["O", 0.4182, 0.2041, 0.5399], ["N", 0.9127, 0.4081, 0.2947], ["N", 0.0428, 0.8, 0.4558], ["Zr", 0.7064, 0.791, 0.7341], ["O", 0.273, 0.8818, 0.39], ["O", 0.0148, 0.3379, 0.7049], ["Zr", 0.1568, 0.5009, 0.4273], ["O", 0.2295, 0.6272, 0.3457], ["O", 0.097, 0.6378, 0.264], ["O", 0.0705, 0.3459, 0.5806], ["O", 0.8179, 0.5591, 0.4897], ["O", 0.5189, 0.032, 0.5466], ["N", 0.399, 0.1398, 0.8169], ["O", 0.239, 0.3355, 0.4378], ["Zr", 0.4703, 0.4342, 0.5865], ["O", 0.8332, 0.8643, 0.3517], ["Zr", 0.941, 0.8769, 0.4213], ["N", 0.0011, 0.6968, 0.3473], ["O", 0.8225, 0.9821, 0.5951], ["O", 0.7329, 0.2566, 0.8442], ["O", 0.1332, 0.1966, 0.3314], ["N", 0.5748, 0.8243, 0.6842], ["O", 0.2352, 0.9338, 0.5272], ["O", 0.9106, 0.4221, 0.4162], ["O", 0.5147, 0.3076, 0.6303], ["Zr", 0.0658, 0.2053, 0.4102], ["Zr", 0.5265, 0.2225, 0.4783], ["O", 0.7936, 0.1603, 0.7355], ["O", 0.7699, 0.7959, 0.6565], ["O", 0.2182, 0.5239, 0.5106], ["N", 0.269, 0.2989, 0.5943], ["Zr", 0.0328, 0.8348, 0.5385], ["O", 0.7804, 0.1136, 0.501], ["Zr", 0.1062, 0.5396, 0.579], ["N", 0.0238, 0.8335, 0.6925], ["O", 0.9891, 0.7238, 0.8129], ["O", 0.0229, 0.3191, 0.4639], ["O", 0.5426, 0.6718, 0.7853], ["O", 0.3901, 0.4677, 0.5166], ["Zr", 0.6297, 0.4228, 0.6917], ["O", 0.1728, 0.7095, 0.5413], ["Zr", 0.2923, 0.1931, 0.7491], ["Zr", 0.8463, 0.3014, 0.4831], ["O", 0.6722, 0.9763, 0.8779], ["N", 0.243, 0.3292, 0.73], ["Zr", 0.4424, 0.7522, 0.3649], ["O", 0.5235, 0.363, 0.4345], ["O", 0.8794, 0.0242, 0.428], ["N", 0.8703, 0.8464, 0.5025], ["O", 0.6237, 0.0781, 0.6458], ["O", 0.8113, 0.1402, 0.3466], ["O", 0.6228, 0.4731, 0.5398], ["O", 0.8283, 0.7792, 0.7917], ["O", 0.6744, 0.9234, 0.7807], ["Zr", 0.7897, 0.3048, 0.3537], ["N", 0.5719, 0.648, 0.4554], ["Zr", 0.4284, 0.5018, 0.7366], ["Zr", 0.5958, 0.2673, 0.8047], ["O", 0.5853, 0.6544, 0.5659], ["O", 0.6764, 0.283, 0.5334], ["Zr", 0.166, 0.3501, 0.6553], ["Zr", 0.892, 0.5725, 0.2909], ["Zr", 0.5667, 0.1735, 0.6028], ["Zr", 0.9278, 0.6048, 0.4212], ["Zr", 0.3668, 0.7224, 0.6728], ["Zr", 0.0165, 0.8947, 0.7682], ["N", 0.5699, 0.9297, 0.3995], ["N", 0.4351, 0.7583, 0.5913], ["Zr", 0.5873, 0.9844, 0.4828], ["Zr", 0.701, 0.6677, 0.344], ["O", 0.0901, 0.3741, 0.366], ["O", 0.0614, 0.1487, 0.4992], ["O", 0.4592, 0.0435, 0.4504], ["O", 0.7459, 0.3308, 0.6314], ["Zr", 0.9257, 0.6453, 0.6637], ["Zr", 0.5456, 0.7997, 0.8375], ["O", 0.6746, 0.4495, 0.83], ["Zr", 0.7109, 0.6529, 0.4986], ["O", 0.5948, 0.7642, 0.3332], ["Zr", 0.186, 0.7761, 0.3195], ["O", 0.594, 0.194, 0.3328], ["O", 0.2327, 0.7728, 0.6412], ["Zr", 0.3794, 0.9509, 0.7971], ["O", 0.3376, 0.5952, 0.7267], ["Zr", 0.8825, 0.02, 0.5183], ["O", 0.1123, 0.6333, 0.4385], ["O", 0.7445, 0.5475, 0.634], ["O", 0.3685, 0.0193, 0.6194], ["O", 0.3966, 0.823, 0.8399], ["Zr", 0.7452, 0.9674, 0.3676], ["O", 0.982, 0.5205, 0.6423], ["Zr", 0.5499, 0.3403, 0.3537], ["Zr", 0.9501, 0.9652, 0.6477], ["O", 0.5225, 0.5006, 0.3551], ["O", 0.6892, 0.2329, 0.4352], ["O", 0.4786, 0.3521, 0.7491], ["Zr", 0.4383, 0.4778, 0.4307], ["O", 0.6301, 0.8651, 0.5205], ["O", 0.3541, 0.5966, 0.4203], ["O", 0.4827, 0.502, 0.6614], ["O", 0.4057, 0.8631, 0.3182], ["O", 0.5597, 0.7088, 0.8996], ["N", 0.3957, 0.899, 0.7207], ["H", 0.2586, 0.9915, 0.257], ["H", 0.1495, 0.2665, 0.3069], ["H", 0.3711, 0.324, 0.2778], ["H", 0.1198, 0.311, 0.2339], ["H", 0.3506, 0.1376, 0.8505], ["H", 0.0569, 0.7061, 0.8108], ["H", 0.6637, 0.9859, 0.9157], ["H", 0.5787, 0.6419, 0.9012]]}, "structure_after_r2scan": {"lattice_angstrom": [[12.271, 0.0, 0.0], [-6.135, 10.627, 0.0], [0.0, 0.0, 25.126]], "sites_fractional": [["Mo", 0.0919, 0.6362, 0.0846], ["Te", 0.7578, 0.2993, 0.0114], ["Te", 0.7566, 0.298, 0.1563], ["Mo", 0.2609, 0.9667, 0.0835], ["Te", 0.9247, 0.6327, 0.0125], ["Te", 0.9235, 0.631, 0.1562], ["Mo", 0.091, 0.1345, 0.0829], ["Te", 0.7581, 0.7992, 0.0123], ["Te", 0.7573, 0.7993, 0.1572], ["Mo", 0.2599, 0.4651, 0.0846], ["Te", 0.924, 0.1329, 0.0116], ["Te", 0.9261, 0.1335, 0.156], ["Mo", 0.4219, 0.7959, 0.0846], ["Te", 0.0916, 0.4667, 0.0138], ["Te", 0.0902, 0.4663, 0.1542], ["Mo", 0.4246, 0.2969, 0.0826], ["Te", 0.09, 0.9643, 0.013], ["Te", 0.091, 0.9667, 0.1538], ["Mo", 0.591, 0.6354, 0.0846], ["Te", 0.2586, 0.3, 0.0114], ["Te", 0.2605, 0.2965, 0.1542], ["Mo", 0.7613, 0.9658, 0.0844], ["Te", 0.4228, 0.6311, 0.0127], ["Te", 0.4236, 0.6315, 0.1572], ["Mo", 0.5915, 0.1348, 0.0837], ["Te", 0.2585, 0.799, 0.012], ["Te", 0.2593, 0.8018, 0.1562], ["Mo", 0.7594, 0.4649, 0.084], ["Te", 0.4256, 0.1319, 0.0108], ["Te", 0.4255, 0.1331, 0.1557], ["Mo", 0.9208, 0.7962, 0.0847], ["Te", 0.5929, 0.4683, 0.0128], ["Te", 0.5905, 0.4649, 0.1547], ["Mo", 0.9212, 0.2969, 0.084], ["Te", 0.5913, 0.9645, 0.0143], ["Te", 0.5918, 0.9661, 0.1549], ["Zr", 0.2543, 0.9272, 0.6874], ["O", 0.8136, 0.6879, 0.4152], ["O", 0.1315, 0.0927, 0.7866], ["Zr", 0.1971, 0.3479, 0.5309], ["O", 0.1818, 0.3794, 0.2647], ["O", 0.9626, 0.1962, 0.8136], ["Zr", 0.6572, 0.8364, 0.6068], ["O", 0.9257, 0.9793, 0.7313], ["O", 0.6596, 0.2878, 0.7278], ["O", 0.3895, 0.2644, 0.3032], ["Zr", 0.1083, 0.4796, 0.2981], ["Zr", 0.464, 0.6892, 0.5147], ["Zr", 0.6113, 0.0026, 0.7132], ["Zr", 0.354, 0.8759, 0.5695], ["O", 0.6769, 0.5981, 0.7368], ["Zr", 0.2842, 0.1433, 0.6035], ["O", 0.7836, 0.6518, 0.2785], ["N", 0.2839, 0.1101, 0.6861], ["N", 0.8519, 0.5191, 0.7269], ["O", 0.9373, 0.6884, 0.5802], ["O", 0.2203, 0.9238, 0.7709], ["Zr", 0.2417, 0.8381, 0.4573], ["N", 0.1024, 0.9939, 0.5914], ["Zr", 0.8628, 0.3552, 0.696], ["O", 0.5825, 0.0744, 0.7875], ["Zr", 0.81, 0.6004, 0.7904], ["N", 0.7466, 0.459, 0.3463], ["N", 0.2178, 0.9632, 0.289], ["Zr", 0.4778, 0.0273, 0.3677], ["Zr", 0.7944, 0.4785, 0.5662], ["O", 0.1191, 0.0532, 0.4071], ["Zr", 0.7815, 0.1298, 0.8144], ["O", 0.9365, 0.4452, 0.536], ["O", 0.0587, 0.1664, 0.666], ["Zr", 0.2467, 0.0953, 0.3468], ["Zr", 0.0486, 0.1885, 0.748], ["O", 0.2432, 0.562, 0.6262], ["O", 0.4014, 0.8144, 0.4906], ["O", 0.4123, 0.1603, 0.3869], ["O", 0.4218, 0.2122, 0.5393], ["N", 0.9195, 0.4084, 0.2938], ["N", 0.0567, 0.8041, 0.4552], ["Zr", 0.7237, 0.7996, 0.7332], ["O", 0.2675, 0.9121, 0.3819], ["O", 0.0331, 0.3556, 0.7038], ["Zr", 0.1787, 0.5098, 0.4277], ["O", 0.2448, 0.6279, 0.3454], ["O", 0.1045, 0.64, 0.2637], ["O", 0.0857, 0.3593, 0.5855], ["O", 0.833, 0.5668, 0.4904], ["O", 0.5274, 0.0509, 0.5401], ["N", 0.4182, 0.1458, 0.8203], ["O", 0.2523, 0.3552, 0.4404], ["Zr", 0.4889, 0.4523, 0.5885], ["O", 0.8462, 0.8668, 0.3529], ["Zr", 0.9549, 0.8831, 0.4221], ["N", 0.009, 0.695, 0.3471], ["O", 0.8445, 0.9943, 0.5949], ["O", 0.7526, 0.2619, 0.8426], ["O", 0.1492, 0.1997, 0.3368], ["N", 0.5879, 0.8285, 0.6842], ["O", 0.2563, 0.9471, 0.5199], ["O", 0.8938, 0.4132, 0.4172], ["O", 0.5278, 0.3152, 0.629], ["Zr", 0.0803, 0.2146, 0.4142], ["Zr", 0.5158, 0.2057, 0.4776], ["O", 0.7969, 0.1719, 0.7316], ["O", 0.7892, 0.8087, 0.6576], ["O", 0.2242, 0.5326, 0.5108], ["N", 0.2878, 0.3203, 0.5986], ["Zr", 0.0566, 0.8421, 0.5385], ["O", 0.7914, 0.1197, 0.5045], ["Zr", 0.1119, 0.5505, 0.5747], ["N", 0.0401, 0.8396, 0.6937], ["O", 0.0023, 0.7297, 0.8144], ["O", 0.0288, 0.3265, 0.4647], ["O", 0.5444, 0.681, 0.7831], ["O", 0.4031, 0.4843, 0.5198], ["Zr", 0.6395, 0.4302, 0.6928], ["O", 0.1721, 0.7269, 0.5412], ["Zr", 0.3125, 0.1981, 0.7551], ["Zr", 0.8484, 0.3015, 0.4835], ["O", 0.6981, 0.9882, 0.8763], ["N", 0.2514, 0.3282, 0.7377], ["Zr", 0.4532, 0.7503, 0.3623], ["O", 0.5348, 0.3638, 0.4369], ["O", 0.8923, 0.0353, 0.4273], ["N", 0.8919, 0.8602, 0.5026], ["O", 0.627, 0.0728, 0.6413], ["O", 0.8112, 0.1379, 0.3434], ["O", 0.6383, 0.4889, 0.5409], ["O", 0.8414, 0.7854, 0.792], ["O", 0.6928, 0.9327, 0.7789], ["Zr", 0.7956, 0.3047, 0.3507], ["N", 0.5904, 0.6553, 0.458], ["Zr", 0.4467, 0.5083, 0.7402], ["Zr", 0.6144, 0.2732, 0.8057], ["O", 0.6027, 0.6693, 0.5692], ["O", 0.6815, 0.2936, 0.5306], ["Zr", 0.19, 0.3876, 0.6612], ["Zr", 0.8992, 0.5739, 0.2906], ["Zr", 0.5795, 0.1818, 0.6015], ["Zr", 0.9428, 0.6107, 0.4225], ["Zr", 0.381, 0.73, 0.669], ["Zr", 0.0322, 0.9, 0.7696], ["N", 0.5785, 0.9267, 0.3983], ["N", 0.4538, 0.7773, 0.5907], ["Zr", 0.5993, 0.9957, 0.4798], ["Zr", 0.7144, 0.6694, 0.3445], ["O", 0.0953, 0.3781, 0.3679], ["O", 0.0761, 0.1617, 0.5016], ["O", 0.4444, 0.0194, 0.4479], ["O", 0.7586, 0.3319, 0.6298], ["Zr", 0.9344, 0.6551, 0.6629], ["Zr", 0.5637, 0.8119, 0.8381], ["O", 0.6912, 0.4545, 0.8309], ["Zr", 0.7334, 0.6656, 0.5006], ["O", 0.6083, 0.7662, 0.3314], ["Zr", 0.1936, 0.7868, 0.3155], ["O", 0.6023, 0.1966, 0.3314], ["O", 0.2513, 0.7862, 0.6394], ["Zr", 0.3942, 0.9565, 0.7978], ["O", 0.3349, 0.5684, 0.7111], ["Zr", 0.8953, 0.0307, 0.5176], ["O", 0.1283, 0.6393, 0.436], ["O", 0.752, 0.5504, 0.6348], ["O", 0.381, 0.0306, 0.6178], ["O", 0.4146, 0.8319, 0.8414], ["Zr", 0.7564, 0.9688, 0.3662], ["O", 0.9901, 0.5328, 0.6388], ["Zr", 0.5553, 0.3441, 0.3545], ["Zr", 0.9712, 0.9806, 0.6486], ["O", 0.5321, 0.5043, 0.3579], ["O", 0.6734, 0.1926, 0.4389], ["O", 0.4921, 0.3615, 0.7527], ["Zr", 0.4563, 0.4836, 0.4359], ["O", 0.6444, 0.8763, 0.519], ["O", 0.3766, 0.6119, 0.4234], ["O", 0.5035, 0.5059, 0.6654], ["O", 0.4066, 0.8654, 0.3207], ["O", 0.5654, 0.7125, 0.8997], ["N", 0.4093, 0.9029, 0.7206], ["H", 0.2123, 0.987, 0.2506], ["H", 0.1661, 0.268, 0.3116], ["H", 0.3649, 0.3178, 0.2847], ["H", 0.1422, 0.3223, 0.2353], ["H", 0.3709, 0.1434, 0.8541], ["H", 0.0703, 0.7121, 0.8135], ["H", 0.6871, 0.0024, 0.9131], ["H", 0.5955, 0.6544, 0.9037]]}, "definitions": "The barrier for holes is the channel's valence edge less the insulator's, and that for electrons is the insulator's conduction edge less the channel's. By our own rule, the glass's valence edge passes over one filled level for every 20 anions, which in oxides usually puts it 0.2 to 0.7 eV under the highest, and with nitrogen can put it further. Its conduction edge passes over up to as many empty levels that are spread over fewer than ten atoms.", "run_times": ["r²SCAN and HSE06 on the channel in our DFT code, 2 runs (3 to 12 atoms): 17 to 235 s each on 16 vCPUs (AMD EPYC, Intel Xeon).", "melt, quench and vibrations of the glass with PET-MAD, 6 runs (101 atoms): 2,112 to 2,162 s each on 4 vCPUs (AMD EPYC).", "r²SCAN relaxation of the glass in our DFT code, 6 runs (101 atoms): 88 to 740 s each on 16 vCPUs (AMD EPYC).", "levels of the glass in our DFT code, once with HSE06 and twice with dielectric-dependent PBE0, 6 runs (101 atoms): 194 to 850 s each on 16 vCPUs (AMD EPYC, Intel Xeon).", "melt and quench of the film with PET-MAD, 16 runs (150 atoms): 984 to 2,582 s each on 4 vCPUs (AMD EPYC, Intel Xeon).", "relaxation of the sheet on the film with PET-MAD and D3, 16 runs (186 atoms): 273 to 672 s each on 4 vCPUs (AMD EPYC, Intel Xeon).", "r²SCAN+rVV10 relaxation of the stack in our DFT code, 16 runs (186 atoms): 106 to 257 s each on 16 vCPUs (AMD EPYC, Intel Xeon)."]}